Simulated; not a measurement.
{"formula": "Ti2VAu", "space_group": "Ama2", "property": "orbital make-up of the electronic states", "method": {"name": "r²SCAN, with Löwdin's projections of the states", "program": "our DFT code", "known_error": "In our tests on 61 crystals, our DFT code and VASP agreed within 0.05 eV on a centre and 1 point on a share nine times in ten, but another choice of orbitals often changes a share by 10 to 60% of itself, and typically moves a centre by 0.1 eV, or by 0.3 for an early metal's d and 0.7 for a metal's p."}, "notes": ["Our DFT code projects the states on free atoms' orbitals, made orthogonal by Löwdin's method, and our own script averages over energy, so counts and shares are approximate.", "A shell's centre is the mean energy of the middle 80% of its filled states, over all its element's atoms, and its marks are the means around their 10% and 90% points. Its count includes its share of the bonds, so a formally empty shell has one too.", "Energies are from the Fermi level, and states are counted down to −12 eV, or −17 for Ti 3d and V 3d. A shell may have gaps between its marks, so its centre is a mean and needn't be a level. Weight in a distant band can pull a mark far out, and the centre too.", "Densities of states are of both spins, and are converged to about 5%, except beside narrow peaks and in dips. Those at the Fermi level are averaged over about 0.1 eV, so beside a steep edge they take in its tail.", "The rest of the states lies in shells that aren't named, such as most elements' outer s, or in no orbital, as between the atoms. Most metals' empty p shells aren't projected on, so their neighbours' counts and shares take in part of that weight.", "These states are calculated without spin–orbit coupling, which would split Au 5d.", "The remaining notes are on the crystal's structure and ground state.", "r²SCAN can give a metal moments that are too large, or that the real one lacks, and can choose the wrong order."], "structure": {"cell": {"a": 5.013, "b": 7.155, "c": 7.099}, "sites": [["Ti", "4a", 0, 0, 0], ["Ti", "4b", 0.25, 0.1277, 0.3902], ["V", "4b", 0.25, 0.3786, 0.1399], ["Au", "4b", 0.25, 0.2581, 0.7598]], "relaxed_in": "r²SCAN", "starting_structure": "a calculated one from the Open Quantum Materials Database"}, "values": {"filled_shells": {"Ti 3d": {"electrons_per_atom": 3.0, "centre_eV": -1.42, "lower_mark_eV": -4.7, "upper_mark_eV": -0.3}, "V 3d": {"electrons_per_atom": 3.9, "centre_eV": -1.36, "lower_mark_eV": -3.8, "upper_mark_eV": -0.4}, "Au 5d": {"electrons_per_atom": 9.4, "centre_eV": -5.66, "lower_mark_eV": -6.0, "upper_mark_eV": -4.8}}, "states_at_the_fermi_level_per_eV_per_atom": 0.63, "mean_states_per_eV_per_atom_in_ranges_from_the_fermi_level": {"−1.5 to 0 eV": 1.27, "−0.3 to 0 eV": 0.79, "0 to 0.3 eV": 0.63, "0 to 1.5 eV": 1.02}, "shares_at_the_fermi_level_percent": {"Ti 3d": 56, "V 3d": 26, "Au 5d": 3, "the rest": 14}, "states_at_the_fermi_level_per_eV_per_atom_of_its_element": {"Ti 3d": 0.7, "V 3d": 0.66, "Au 5d": 0.084}}, "ground_state": {"method": "r²SCAN", "program": "our DFT code", "energy_above_hull_meV_per_atom": 0, "magnetic_order": "antiferromagnetic"}, "notes_on_the_results": {"notes": ["Within 1.5 eV of the Fermi level the density of states, per eV and atom and averaged over about 0.1 eV, is highest (1.92) at −1.40 eV. It stays above half of that from −1.78 to −0.28 eV, which reaches beyond those 1.5 eV. Within 1.5 eV of the Fermi level it is lowest (0.60) at +0.30 eV."]}, "run_times": {"this_property": ["Our DFT code, r²SCAN single point with density of states (16 atoms, 175 k-points, 1,170-point k-mesh for the density of states, spin-polarised): 2.2 min on 16 vCPUs (AMD EPYC)."]}}